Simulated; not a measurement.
{"formula": "Ca5(BO3)3F", "space_group": "Cm", "property": "second-order optical susceptibility", "method": {"name": "r²SCAN perturbation theory to third order, for the electrons at low frequency with the ions held", "program": "The DFT code, with our own scripts for the figures over directions", "known_error": "In our tests on 17 crystals with gaps over 1.5 eV in r²SCAN, a main entry was typically 15% from the one measured with infrared light and at worst 3 times it, in NaNO₂, and small entries were far rougher."}, "notes": ["The response has local fields but no excitons, and keeps r²SCAN's own gap, which is about 4.9 eV on its k-mesh, though a mesh can miss the band edges.", "d is half of χ⁽²⁾, in Voigt's notation with x along a, y along b and z normal to both. Symmetry, and Kleinman's at low frequency, gives the entries that aren't listed, and all change sign in the inverted crystal.", "A powder's d is Kurtz and Perry's root mean square over orientations, which ignores phase matching. The largest d is a size, without its sign.", "Miller's ratio is the powder's d over the cube of the mean linear susceptibility.", "The remaining notes are on the crystal's structure and ground state.", "The gap in r²SCAN is typically 20 to 30% too narrow, by our tests."], "structure": {"cell": {"a": 8.122, "b": 16.041, "c": 3.534, "beta": 100.77}, "sites": [["Ca", "2a", 0, 0, 0], ["Ca", "4b", 0.112, 0.3824, 0.2933], ["Ca", "4b", 0.235, 0.1783, 0.6357], ["B", "2a", 0.3542, 0, 0.6758], ["B", "4b", 0.4194, 0.304, 0.0495], ["O", "2a", 0.1822, 0, 0.5869], ["O", "4b", 0.0569, 0.1453, 0.06], ["O", "4b", 0.2639, 0.3272, 0.8476], ["O", "4b", 0.4321, 0.2282, 0.2368], ["O", "4b", 0.4413, 0.0742, 0.7212], ["F", "2a", 0.7952, 0, 0.3928]], "relaxed_in": "r²SCAN", "starting_structure": "a measured one from the Crystallography Open Database"}, "values": {"powder_d_pm_per_V": 0.82, "largest_d_with_pump_and_harmonic_polarised_alike_pm_per_V": 1.2, "light_polarised_for_that_d": "at θ = 57° from z and φ = 0° from x", "d_pm_per_V": {"d12": 0.91, "d31": -0.75, "d32": 0.62, "d11": -0.39, "d13": -0.14, "d33": -0.02}, "refractive_indices_for_light_polarised": {"at θ = 23° from z and φ = 180° from x": 1.64, "along b": 1.676, "at θ = 67° from z and φ = 0° from x": 1.692}, "miller_ratio_pm_per_V": 0.143}, "ground_state": {"method": "r²SCAN", "program": "dft", "energy_above_hull_meV_per_atom": 4, "magnetic_order": "none"}, "run_times": {"this_property": ["r²SCAN DFPT Raman tensors and χ⁽²⁾ with their ground state (18 atoms, 20 k-points, 63-point k-mesh for the density and further k-points of its own for the field's response): 78 s on 16 vCPUs (AMD EPYC)."]}}